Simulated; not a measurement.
{"formula": "CeRu4P12", "space_group": "Im-3", "property": "relaxed structure and ground state", "method": {"name": "LDA", "program": "dft", "in_general": "The crystal is relaxed with density functional theory in a plane-wave PAW code, using LDA, the local density approximation, with spin. DFT starts from a learned potential's guess (PET-MAD or PET-OMat) where that lies near the starting structure, and from the starting structure too where the guess goes far. A few collinear magnetic orders are tried wherever a moment survives, and the relaxation keeps the starting symmetry unless such an order lowers it. All this is at 0 K, for perfectly ordered crystals, without zero-point energy, spin–orbit coupling, a Hubbard U or long-range dispersion forces.", "caveats": ["Its PAW files were made for PBE, and in tests two programs' LDA formation energies typically differed by 0.01 eV per atom, and by 0.02 in oxides."]}, "notes": ["Ce's 4f electrons are in the valence. Functionals often place such levels poorly, and we haven't tested LDA on them."], "values": {"volume_Å3_per_atom": 14.88, "density_g_per_cm3": 6.01, "formation_energy_eV_per_atom": -0.79, "band_gap_eV": 0.13, "least_direct_gap_eV": 0.16, "magnetic_order": "none"}, "structure": {"cell": {"a": 7.969}, "sites": [["Ce", "2a", 0, 0, 0], ["Ru", "8c", 0.25, 0.25, 0.25], ["P", "24g", 0, 0.1447, 0.3552]], "relaxed_in": "LDA", "starting_structure": "a calculated one from the Materials Project", "before_relaxation": {"space_group": "Im-3", "cell": {"a": 8.055}, "sites": [["Ce", "2a", 0, 0, 0], ["Ru", "8c", 0.25, 0.25, 0.25], ["P", "24g", 0, 0.1433, 0.3565]]}}, "notes_on_the_results": {"notes": ["Relaxed CeRu₄P₁₂: space group Im-3, 17 atoms in the primitive cell, 14.88 Å³ per atom, 6.01 g/cm³", "Neighbours: Ce has 12 P at 3.06 Å and 8 Ru at 3.45 Å [distorted CeP₁₂ icosahedron]. Ru has 6 P at 2.32 Å and 2 Ce at 3.45 Å [RuP₆ octahedron, angles 82 to 98°]. P has 2 P at 2.31 Å, 2 Ru at 2.32 Å and 1 Ce at 3.06 Å. The shortest Ru–Ru distance is 3.98 Å.", "Formation energy: −0.790 eV per atom, from fcc Ce (space group Fm-3m), hcp Ru (space group P6_3/mmc) and black P (space group Cmce; measured enthalpies usually start from red P or else from white P, which lies higher).", "Magnetism: no moments. No lower state came from starting with parallel or opposed spins.", "Band gap (LDA): 0.13 eV, indirect, from Γ to N. The least direct gap is 0.16 eV, at Γ."]}, "run_times": {"this_calculation": ["LDA single point, 6 runs: from 2 s (17 atoms, 4×4×4 k-mesh, light settings) to 41 s (34 atoms, 32 k-points, spin-polarised, light settings) on 4 vCPUs, summing to 74 s.", "LDA single point (34 atoms, 32 k-points, spin-polarised, light settings): 17 s on 16 vCPUs (AMD EPYC).", "LDA relaxation (17 atoms, 5×5×5 k-mesh, 5 steps): 17 s on 4 vCPUs (AMD EPYC).", "LDA single point with band energies, 2 runs (17 atoms, 5×5×5 k-mesh): 11 s (bands at 10 k-points) and 12 s (bands at 35 k-points) on 4 vCPUs (Intel Xeon).", "Together these used 12 vCPU-minutes."]}}